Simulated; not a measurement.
{"formula": "Sr6N3BrF2", "space_group": "P-3m1", "property": "refractive index and optical absorption", "method": {"name": "r²SCAN by independent particles, moved to HSE06's gap, without excitons, local fields, phonons or spin–orbit coupling", "program": "dft", "known_error": "In our tests on 54 crystals with direct gaps over 1.2 eV, it missed the refractive index measured below the gap by 3% on average, while Abbe numbers were about a quarter too high, and absorption near the edge was often only half the measured."}, "notes": ["The onsets share the error of HSE06's gap. In our tests on 150 semiconductors to which it gave 1 to 4 eV, HSE06 missed the measured gap by 0.3 eV on average, and was up to about 1 eV too narrow in ionic ones.", "The remaining notes are on the crystal's structure and ground state.", "The gap in r²SCAN is typically 20 to 30% too narrow, by our tests."], "structure": {"cell": {"a": 3.828, "c": 19.527}, "sites": [["Sr", "2c", 0, 0, 0.2402], ["Sr", "2d", "1/3", "2/3", 0.0693], ["Sr", "2d", "1/3", "2/3", 0.6212], ["N", "1a", 0, 0, 0], ["N", "2d", "1/3", "2/3", 0.3095], ["Br", "1b", 0, 0, 0.5], ["F", "2d", "1/3", "2/3", 0.8452]], "relaxed_in": "r²SCAN", "starting_structure": "a calculated one, made by putting other elements into a structure from the Materials Project or the Crystallography Open Database and relaxing it with the learned potential PET-OMat"}, "values": {"refractive_index_at_long_wavelengths": 2.08, "electronic_permittivity": 4.34, "refractive_index_at_589_nm": 2.22, "refractive_index_at_589_nm_by_polarisation": {"across c": 2.21, "along c": 2.23}, "birefringence_at_long_wavelengths": 0.024, "birefringence_at_589_nm": 0.013, "abbe_number": null, "onset_of_direct_absorption_at_1_per_μm_eV": 2.77, "onset_above_band_gap_eV": 0.16, "onset_of_direct_absorption_at_10_per_μm_eV": 3.21, "direct_absorption_at_589_nm_per_μm": 0, "efficiency_of_an_ideal_solar_cell_0.5_μm_thick_by_direct_absorption_percent": 7.1}, "ground_state": {"method": "r²SCAN", "program": "dft", "energy_above_hull_meV_per_atom": 6, "magnetic_order": "none"}, "notes_on_the_results": {"notes": ["Every transition is moved up by 0.61 eV, which makes the least direct gap 2.74 eV, as in HSE06. The band gap in HSE06 is 2.61 eV, and without phonons nothing is absorbed between the two.", "The transition across r²SCAN's least direct gap, at Γ, is allowed: its Kane energy 2|p|²/m is 2.21 eV, as a mean over polarisations (3.3 across c and 0.00 along c). That is summed over the 2 transitions within about 0.03 eV of the lowest.", "Some polarisation reaches 1 per μm at 2.75 eV, and at 2.91 eV all of them do, a spread of 0.16 eV. By axis, it is first reached at 2.75 eV across c and 2.91 eV along c.", "Up to 10 eV, the mean ε₂, smoothed by 0.1 eV, has peaks of 4.1 at 4.8 eV, 2.9 at 7.3 eV and 5.1 at 9.1 eV.", "The mean index rises by 0.1485 from 656 to 486 nm, for an Abbe number of 8.2, which doesn't count, since the crystal absorbs at or near those wavelengths.", "Sunlight (AM1.5G) offers 5.0 mA/cm² above the band gap of 2.61 eV, of which a film 500 nm thick on a mirror, with no reflection at its front, absorbs 3.4 by direct transitions. With only the radiative loss of a perfect absorber with that gap, a film's efficiency would be 7.1%."]}, "run_times": {"this_property": ["HSE06 single point with band energies (12 atoms, 36 k-points, bands at 3 k-points): 12 s on 16 vCPUs (AMD EPYC).", "r²SCAN single point with independent-particle optics (12 atoms, 144 k-points, 126 bands, k·p interpolation between the k-points): 97 s on 4 vCPUs (Intel Xeon).", "r²SCAN single point with independent-particle optics (12 atoms, 144 k-points, 1 k-point for the optics, 50 empty bands): 40 s on 4 vCPUs (Intel Xeon).", "Together these used 12 vCPU-minutes."]}}